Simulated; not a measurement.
{"formula": "SrZn2In2", "space_group": "I4/mmm", "property": "optical response and colour of a metal", "method": {"name": "r²SCAN", "program": "dft", "known_error": "In our tests on 21 metals, its reflectance near 633 nm missed the measured one by 4 percentage points in the median, but by 19 to 28 in copper, TiN and AuAl₂, and in an earlier test by 38 in VN."}, "notes": ["The spectrum is that of independent particles, without local fields or spin–orbit coupling. The free electrons' damping isn't calculated, but taken as 0.1 eV. The transitions between bands are smeared by 0.1 eV, and their lifetimes, which would smooth peaks and dips, are left out.", "A reflectance is a flat surface's at normal incidence, and the colour is that of its mirror reflection in daylight. They and ε are means over polarisations. The film is free-standing and has that mean ε, and the sunlight is AM1.5G. The sphere is far smaller than the wavelength, and a value for a range is a mean over photon energy. The dip is the lowest clear local minimum from 390 to 750 nm, and its place is only rough.", "The lowest plasmon is taken as the first energy at which ε₁ rises through zero with an ε₂ under 2, or under 5 if that zero is sharp. The strongest peak of energy loss can lie far higher. Over 8 eV ε₁ often grazes zero, so the plasmon can be many eV wide, and another zero could have counted. Its energy hasn't been tested against measurement."], "values": {"unscreened_plasma_energy_of_free_electrons_eV": 6.2, "least_unscreened_plasma_energy_over_polarisations_eV": 5.81, "polarisation_of_plasmon_and_onset": "none, as they are those of the mean ε", "lowest_plasmon_eV": 11.28, "interband_onset_eV": null, "reflectance_percent": {"450 nm": 57, "550 nm": 57, "633 nm": 61, "650 nm": 61}, "permittivity_at_633_nm": {"ε1": -8.1, "ε2": 18}, "dip_in_reflectance": {"wavelength_nm": 480, "reflectance_percent": 53}, "interband_ε2": {"0.5 eV": 27, "0.75 eV": 22, "1 eV": 12, "1.25 eV": 15, "1.5 eV": 21, "2 eV": 17, "3 eV": 15, "5 eV": 4.0}, "plasmonic_quality_−ε1/ε2_at_633_nm": 0.45, "colour_CIELAB": {"L*": 80, "a*": 4, "b*": 1, "C*": 4}, "sunlight_absorbed_by_an_opaque_piece_percent": 36, "daylight_through_a_10_nm_film_percent": 26, "width_of_hyperbolic_range_eV": 0.0, "absorption_of_a_small_sphere_in_water_um2_per_um3": {"400 to 700 nm": 14, "700 to 1350 nm": 6.9}, "mean_interband_ε2_from_800_to_2500_nm": 18}, "structure": {"cell": {"a": 4.503, "c": 11.62}, "sites": [["Sr", "2a", 0, 0, 0], ["Zn", "4e", 0, 0, 0.3942], ["In", "4d", 0, 0.5, 0.25]], "relaxed_in": "r²SCAN", "starting_structure": "a calculated one from the Open Quantum Materials Database"}, "ground_state": {"method": "r²SCAN", "program": "dft", "energy_above_hull_meV_per_atom": 24, "magnetic_order": "none"}, "notes_on_the_results": {"notes": ["The free electrons' plasma energy is 6.20 eV (6.4 across c and 5.8 along c). The mean ε₁ first rises through zero at 1.46 eV, but with an ε₂ of 20 that is too damped to count as a plasmon. The lowest zero that is sharp, or has little loss, is the plasmon at 11.28 eV.", "Up to 8 eV, the mean ε₂ of the transitions between bands has local peaks of 29 at 1.7 eV and 19 at 2.8 eV. It is already over 1 at 0.3 eV, the lowest energy that is looked at, so no onset is given. A clear window, in which it stays under 1 just above the plasmon, is looked for only where the plasmon lies under 5 eV.", "At 633 nm, by axis, ε is −15 + 20i across c and 6.4 + 13i along c. Depending on the polarisation, it reflects 71% across c and 41% along c, a contrast of 30 points.", "Between 0.5 and 5 eV, a small sphere of it in water absorbs with its most prominent peak at 1.52 eV, where its cross-section for each volume is 11 μm² per μm³ and ε is −3.8 + 7.5i for the polarisation that absorbs most. By 5 eV that cross-section has risen further, to 121. The sphere's plasmon needs ε₁ near −3.5 and a small ε₂.", "From 1.65 eV to 2.74 eV, ε₁ is negative for one polarisation and positive for another, and that is the widest of several such stretches. But to count as hyperbolic it has to be larger in size than ε₂ in both, and no such range is 0.05 eV wide. Within that stretch it comes nearest at 1.88 eV, where ε is −17 + 25i across c and 5.7 + 11i along c."]}, "run_times": {"this_property": ["r²SCAN single point with independent-particle optics (5 atoms, 512 k-points, 70 bands, k·p interpolation between the k-points): 50 s on 4 vCPUs (AMD EPYC)."]}}